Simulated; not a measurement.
{"formula": "ScMnFeC2", "space_group": "I-4m2", "property": "magnetic ground state among collinear orders", "method": {"name": "r²SCAN", "program": "dft", "known_error": "On metals of V to Ni other than oxides and halides in our tests, it told rightly whether a magnet has a net moment or is an antiferromagnet in 82 of 96, made strong magnets' net moments 14% too large on average, and gave moments to 13 of 22 that have no magnetic order. Its competing phases and elements may have used any of our builds. Put on one zero, their energies agreed within 0.13 meV per atom in nine of ten, but about one magnetic run in fifty ended in another state."}, "notes": ["The moments are spins alone, and a site's is that within a sphere whose radius is about 0.4 of its atom's shortest bond.", "The polarisation is averaged over about 0.1 eV.", "Moments that are too large can reverse the polarisation's sign, as they do in iron.", "r²SCAN puts the magnetic metals Cr, Fe and Co too low in energy beside many of their compounds, so one that has been made can seem unstable, most of all where that element is among its competing phases.", "In our tests r²SCAN made most magnetic metals' net moments too large, a few by over half. A weak moment can be several times too large, and even a large one may not be real."], "caution": "Some of these results are doubtful; see the notes after them.", "values": {"magnetic_order": "ferromagnetic", "kind_of_order_is_decided_in_this_method": true, "net_moment_μB_per_formula_unit": 2.68, "magnetisation_T": 0.61, "site_moments_μB": {"Sc": -0.04, "Mn": 1.81, "Fe": 0.9, "C": -0.11}, "spin_polarisation_at_fermi_level_percent": 1, "list_of_orders": [{"order": "parallel spins", "energy_meV_per_magnetic_atom": 0}, {"order": "spins opposed in none of the Fe–Mn pairs at 2.35 Å, none of the Fe–Fe pairs at 3.32 Å and all of the Fe–Mn pairs at 4.61 Å", "energy_meV_per_magnetic_atom": 7.2}, {"order": "spins opposed in 1/4 of the Fe–Mn pairs at 2.35 Å, half of the Fe–Fe pairs at 3.32 Å and none of the Fe–Mn pairs at 4.61 Å", "energy_meV_per_magnetic_atom": 74}]}, "structure": {"cell": {"a": 3.325, "c": 9.222}, "sites": [["Sc", "2a", 0, 0, 0], ["Mn", "2c", 0, 0.5, 0.25], ["Fe", "2d", 0, 0.5, 0.75], ["C", "4e", 0, 0, 0.3682]], "relaxed_in": "r²SCAN", "starting_structure": "a guess, made by putting other elements into a known structure and scaling its cell"}, "ground_state": {"method": "r²SCAN", "program": "dft", "energy_above_hull_meV_per_atom": 249}, "notes_on_the_results": {"notes": ["By their coarse meshes of k-points, the list's energies can be several meV off.", "This is the lowest state found from 16 collinear starts. The list's distances and energies, per Mn or Fe atom, are from rougher runs with fewer k-points, on the structure relaxed from parallel spins. With the two compared states relaxed and with the full k-points, the best other state lies 7.2 meV per Mn or Fe atom higher. The list leaves out further states, from +87 up."]}}